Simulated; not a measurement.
{"formula": "Ca(OH)Cl", "space_group": "P6_3mc", "property": "point defect", "of": {"defect": "Nd on Ca's site"}, "method": {"name": "r²SCAN supercell at one k-point, searched from several starting structures in PBEsol, corrected for its size, and set against HSE06's band edges, with the 4f electrons of Nd held in the core, as many as Nd³⁺ has", "program": "VASP 6.6.1, with our DFT code for the band edges and the permittivity, and pydefect 0.10.1 for the correction", "known_error": "This sort of defect wasn't checked systematically, but donors' levels deeper than 0.1 eV were 0.4 eV from measured ones on average, and anion vacancies' 0.6 eV; any level at which the 4f shell of Nd gains or loses an electron is missing, and so is any charge that needs one; formation energies were 0.5 eV off for Schottky and Frenkel pairs, nearly all in halides, and a like calculation of neutral oxygen vacancies was 0.8 eV off."}, "notes": ["Charges from +1 to −3 were calculated, in a supercell of 56 atoms whose images lie 10.2 Å apart. There, at one mean-value k-point, away from Γ, VASP relaxed 20 defect structures with PBEsol, and then, with r²SCAN, the best at each charge that the defect held. A relaxation stops, often at its first step in the second functional, once it is predicted to gain under 4 meV more in the first or 8 meV in the second, and that gain is counted. One that runs out of steps may have up to 50 meV left. The size correction (after Kumagai and Oba) uses a static permittivity of 6.2 to 7.0 by axis.", "Only the nearest neighbours are listed, so longer bonds may be left out.", "The remaining notes are on the crystal's structure and ground state.", "The gap in r²SCAN is typically 20 to 30% too narrow, by our tests."], "caution": "Some of these results are doubtful; see the notes after them.", "structure": {"cell": {"a": 3.866, "c": 9.81}, "sites": [["Ca", "2b", "1/3", "2/3", 0], ["O", "2a", 0, 0, 0.0667], ["H", "2a", 0, 0, 0.1652], ["Cl", "2b", "1/3", "2/3", 0.3164]], "relaxed_in": "r²SCAN", "starting_structure": "a calculated one from the Materials Project"}, "values": {"stable_charges": null, "transition_levels": null, "formation_energy_with_fermi_level_at_valence_band_top_eV": null, "formation_energy_with_fermi_level_in_mid_gap_eV": null}, "ground_state": {"method": "r²SCAN", "program": "our DFT code", "energy_above_hull_meV_per_atom": 0, "magnetic_order": "none"}, "notes_on_the_results": {"notes": ["The band edges are HSE06's, by our DFT code, 6.9 eV apart. Aligned by the mean electrostatic potential, HSE06's valence-band top lies 0.62 eV below r²SCAN's, and its conduction-band bottom 0.17 eV above r²SCAN's, whose gap is 6.11 eV with the supercell's settings. Unless it is said below, a deep level stays put while those edges move, so its depth changes by that edge's shift.", "The defect's levels aren't settled, since at a charge of −1 and −3 the whole cell rearranged. Started from the same rearrangement, the perfect supercell gains nothing that matters in PBEsol, so the rearrangement is the defect's own, and reaches too far for this cell.", "The study goes on without counting those runs of the defect, so none of the numbers below is settled. As the Fermi level rises through the gap, the defect's charge goes from +1 to 0. (+1/0) lies 5.89 eV above the valence-band top and 1.00 eV below the conduction-band bottom. A missing state could only deepen the donor level.", "At a charge of +1, it has 3 O at 2.33 Å, 3 H at 2.83 Å and 4 Cl at 2.89 Å, where Ca had 3 O at 2.33 Å, 3 H at 2.76 Å and 4 Cl at 2.87 to 3.10 Å. At a charge of 0, with one unpaired electron and 66% of the atoms' spin on one Nd, it has 3 O at 2.40 to 2.44 Å, 3 H at 2.84 to 2.93 Å and 4 Cl at 2.87 to 2.97 Å, where Ca had 3 O at 2.33 Å, 3 H at 2.76 Å and 4 Cl at 2.87 to 3.10 Å.", "Formation energy, not settled: 0.79 eV with the Fermi level in mid-gap (−2.65 eV at the valence-band top and 3.24 eV at the conduction-band bottom), under the conditions of growth that favour the defect most, with chemical potentials, counted from the elements at 0 K, of −5.28 eV for Nd and −3.79 eV for Ca, in equilibrium with H₂ gas at 1000 K and 1 bar and solid NdOCl from the Materials Project. Where the energy is below zero, the defect would form until it had moved the Fermi level. The competing phases have Nd only as trivalent, so a real phase with another valence could raise the defect's least cost.", "At a charge of 0 the defect can capture a hole from the valence-band top, which frees 5.89 eV. Its luminescence isn't settled, since its levels aren't, so these numbers are only for information. The atoms then move, by 3.7 amu^½ Å in mass-weighted distance, and give 1.16 eV to phonons, so the emission peaks at 4.74 eV. Of that relaxation, 0.41 eV is the correction for the cell's size, mostly for the ions' polarisation beyond it. The motion and its forces are only those within the cell. By the forces that set off that motion, the phonons' mean energy is 46 meV, and so the Huang–Rhys factor is 25. That makes the band 0.55 eV wide at half its height in the cold, and 0.65 eV at 300 K. The two states' parabolas cross 4.8 eV up, which is the classical barrier to capture without light. Any error in HSE06's gap passes into these energies.", "At a charge of −1 and −3 at least one starting structure didn't settle, or rearranged the whole cell, and is left out. The 4f electrons of Nd are held in the core, so any band edge, level or trapping that they would bring is left out.", "These further numbers aren't settled. States at a charge of −1 and −3 aren't counted, since the whole cell rearranged. If they are counted, then by r²SCAN's own states, at +1, 0, −1, −2 and −3, (+1/−1) lies 1.76 eV below the conduction-band bottom, and the uncounted state at a charge of −3 misses being stable by 1.69 eV."]}, "run_times": {"this_property": ["Our DFT code, r²SCAN single point (8 atoms, 108 k-points): 7 s on 4 vCPUs (Intel Xeon).", "Our DFT code, HSE06 single point with band energies (8 atoms, 50 k-points, bands at 1 k-point): 7 s on 16 vCPUs (AMD EPYC).", "Our DFT code, r²SCAN single point with band energies (8 atoms, 192 k-points, bands at 4 k-points): 8 s on 4 vCPUs (Intel Xeon).", "Our DFT code, r²SCAN DFPT Γ-point phonons, permittivity and Born charges with their ground state (8 atoms, 108 k-points, further k-points of its own for the field's response): 23 s on 4 vCPUs (AMD EPYC).", "pydefect, finite-size charge corrections, 25 runs: 1 to 4 s each on 4 vCPUs, summing to 49 s.", "Its runs, timed or not, include those on the perfect crystal, and any on an element, but not those behind its hull of competing phases."]}}